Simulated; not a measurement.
{"formula": "CeGaO3", "space_group": "Pnma", "property": "electric field gradients and quadrupole couplings", "method": {"name": "r²SCAN+U (U = 1 eV on Ce)", "program": "dft", "known_error": "In our tests on 74 crystals, none a known magnet or with a U, 83 quadrupole couplings lay typically 10% from the measured ones, but small ones can be far off, and in four salts with nearly degenerate d orbitals Fe's Mössbauer splittings were mostly 1.6 to 3 times too large."}, "notes": ["The gradients are for atoms at rest. Vzz is the tensor's principal value of largest size. A coupling is the size of eQVzz/h, for the isotope's tabulated quadrupole moment Q (Stone, IAEA, INDC(NDS)-0833, 2021). A site's number counts its element's sites in the structure's order.", "Spin–orbit coupling is left out, which can move the gradients at and beside Ce. In our tests it moved some heavy elements' by next to nothing, and Bi's in Bi₂Se₃ by over half.", "The gradients are those of the magnetic state, whose order, uneven filling of the orbitals or slight distortion can give a site a gradient or an asymmetry that the structure's symmetry forbids. Where it makes a site's atoms differ, the largest is given. An NQR line leaves out the hyperfine field of that order, which would split it.", "The remaining notes are on the crystal's structure and ground state.", "In our tests on UO₂, CeO₂ and CeF₃, the gap in r²SCAN+U was about 1 to 3 eV too narrow (against the measured gaps in Chen and Kaltsoyannis, J. Phys. Chem. C 126, 11426, 2022; Lukens et al., Chemical Science, 2023; and Itoh et al., Journal of Luminescence, 2009).", "r²SCAN+U can choose the wrong magnetic order, or give one to a crystal that really has none."], "caution": "The crystal's structure or ground state is in some doubt; see the notes after the results.", "structure": {"cell": {"a": 5.516, "b": 7.771, "c": 5.463}, "sites": [["Ce", "4c", 0.0296, 0.25, 0.4934], ["Ga", "4a", 0, 0, 0], ["O", "4c", 0.4863, 0.25, 0.5736], ["O", "8d", 0.2156, 0.539, 0.7154]], "relaxed_in": "r²SCAN+U (U = 1 eV on Ce)", "starting_structure": "a calculated one from the Open Quantum Materials Database"}, "values": {"sites": {"Ce": {"Vzz_1e21_V_per_m2": null}, "Ga": {"Vzz_1e21_V_per_m2": -0.37, "asymmetry": 0.57, "Vzz_axis": "at 23° to its shortest bond (to O)", "isotope": "69Ga", "quadrupole_coupling_size_MHz": 1.51, "highest_NQR_line_MHz": 0.797}, "O1": {"Vzz_1e21_V_per_m2": 5.74, "asymmetry": 0.14, "isotope": "17O", "quadrupole_coupling_size_MHz": 3.55, "highest_NQR_line_MHz": 1.06}, "O2": {"Vzz_1e21_V_per_m2": 5.62, "asymmetry": 0.25, "isotope": "17O", "quadrupole_coupling_size_MHz": 3.48, "highest_NQR_line_MHz": 1.03}}}, "ground_state": {"method": "r²SCAN+U", "program": "dft", "energy_above_hull_meV_per_atom": 0, "magnetic_order": "ferromagnetic", "kind_of_order_is_decided_in_this_method": false}, "notes_on_the_results": {"notes": ["In 10²¹ V/m², Vzz comes out as −10.1 (asymmetry 0.44) at Ce. That isn't given as a value, since the f shell may be partly filled, and this calculation can't be relied on for which of its orbitals are filled.", "By Löwdin's projections, Ga's p orbital along the axis of Vzz holds 0.46 electrons, and the two across it 0.46 each on average. These counts move charge from anions to cations, so they compare only between sites with like neighbours, and to about 0.03 electron. In our tests an imbalance of under 0.2 electron followed the gradient poorly.", "The remaining notes are on the crystal's structure and ground state.", "The magnetic order is undecided, since the lowest states are too close to rank with confidence.", "The electrons with a U may settle in several states, and this is the lowest that a search found in this cell."]}, "run_times": {"this_property": ["r²SCAN+U single point with electric field gradients (20 atoms, 192 k-points, spin-polarised): 50 s on 16 vCPUs (AMD EPYC).", "r²SCAN+U single point (20 atoms, 192 k-points, spin-polarised): 67 s on 16 vCPUs (AMD EPYC).", "Together these used 31 vCPU-minutes."]}}